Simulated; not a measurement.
{"formula": "C14H13N5O5", "space_group": "P-1", "property": "point defect", "of": {"defect": "F on O's site", "site": ["O", "2i", 0.3431, 0.6752, 0.6106]}, "method": {"name": "r²SCAN+rVV10 supercell at one k-point, searched from several starting structures in PBEsol, relaxed in VASP, given its energies by single points in our DFT code, corrected for its size, and set against HSE06's band edges", "program": "VASP 6.6.1 for the supercells' structures, with our DFT code for their energies, our DFT code for the band edges and the permittivity, and pydefect 0.10.1 for the correction", "known_error": "Twenty donors' levels were 0.15 eV from measured ones on average, but the seven deeper than 0.1 eV were 0.4 off and the worst 1.4; formation energies were 0.5 eV off for Schottky and Frenkel pairs, nearly all in halides, and a like calculation of neutral oxygen vacancies was 0.8 eV off. All those tests but the oxygen vacancies' had VASP's energies for the supercells, and not our DFT code's. The cells weren't relaxed again in our DFT code, which would usually change the energies only slightly."}, "caution": "Some of these results are doubtful; see the notes after them.", "structure": {"cell": {"a": 5.814, "b": 7.672, "c": 16.149, "alpha": 82.38, "beta": 81.01, "gamma": 86.44}, "sites": [["C", "2i", 0.0386, 0.4538, 0.1149], ["C", "2i", 0.0309, 0.4839, 0.807], ["C", "2i", 0.0707, 0.2212, 0.5222], ["C", "2i", 0.1015, 0.9716, 0.1008], ["C", "2i", 0.1086, 0.0574, 0.2458], ["C", "2i", 0.1638, 0.5025, 0.2333], ["C", "2i", 0.2074, 0.5481, 0.312], ["C", "2i", 0.2184, 0.9768, 0.1768], ["C", "2i", 0.2306, 0.6957, 0.5524], ["C", "2i", 0.2702, 0.4042, 0.1132], ["C", "2i", 0.2946, 0.6253, 0.4679], ["C", "2i", 0.4195, 0.9938, 0.319], ["C", "2i", 0.4413, 0.9012, 0.1822], ["C", "2i", 0.458, 0.0918, 0.7459], ["H", "2i", 0.0645, 0.8803, 0.7543], ["H", "2i", 0.0425, 0.9307, 0.9016], ["H", "2i", 0.0679, 0.5584, 0.9327], ["H", "2i", 0.071, 0.1539, 0.3956], ["H", "2i", 0.0316, 0.8422, 0.1014], ["H", "2i", 0.225, -0.0063, 0.0426], ["H", "2i", 0.2029, 0.4383, 0.7813], ["H", "2i", 0.2862, 0.1503, 0.7392], ["H", "2i", 0.3245, 0.4825, 0.4751], ["H", "2i", 0.3726, 0.5014, 0.3328], ["H", "2i", 0.4523, 0.6858, 0.4325], ["H", "2i", 0.4933, 0.0059, 0.3755], ["H", "2i", 0.4667, 0.1624, 0.8703], ["O", "2i", 0.255, 0.1566, 0.5399], ["O", "2i", 0.3491, 0.4315, 0.1845], ["O", "2i", 0.3592, 0.322, 0.9832], ["O", "2i", 0.3431, 0.6752, 0.6106], ["O", "2i", 0.381, 0.7292, 0.931], ["N", "2i", 0.0202, 0.7852, 0.5514], ["N", "2i", 0.0481, 0.6409, 0.3539], ["N", "2i", 0.0901, 0.6784, 0.4281], ["N", "2i", 0.2063, 0.0664, 0.3147], ["N", "2i", 0.4264, 0.3278, 0.0521]], "relaxed_in": "r²SCAN+rVV10", "starting_structure": "a measured one from the Crystallography Open Database"}, "values": {"host_band_gap_eV": 2.57, "stable_charges": [1, 0], "further_charges_may_be_stable": true, "transition_levels": [{"charges": "+1/0", "above_valence_band_eV": null, "below_conduction_band_eV": null}], "formation_energy_with_fermi_level_at_valence_band_top_eV": {"+1": 0.06, "0": null}, "formation_energy_with_fermi_level_in_mid_gap_eV": 1.34, "growth_for_these_energies": {"chemical_potentials_from_elements_at_0_K_eV": {"F": -3.36, "O": -2.23}, "in_equilibrium_with": ["the phases into which the crystal would decompose, in its place", "elemental C", "solid C₃H₃O₃N₃ from the Materials Project", "solid NH₄CH₂O₂N from the Materials Project", "solid NH₄F from the Materials Project", "solid NH₄HCO₃ from the Materials Project"]}}, "ground_state": {"method": "r²SCAN+rVV10", "program": "our DFT code", "energy_above_hull_meV_per_atom": 346, "magnetic_order": "none"}, "notes_on_the_results": {"notes": ["Charges from +1 to −1 were calculated, in a supercell of 148 atoms whose images lie 9.3 Å apart. There, at one mean-value k-point, away from Γ, VASP relaxed eleven defect structures with PBEsol, and then, with r²SCAN+rVV10, the best at each charge that the defect held. A relaxation stops, often at its first step in the second functional, once it is predicted to gain under 4 meV more in the first or 8 meV in the second, and that gain is counted. One that runs out of steps may have up to 50 meV left. The size correction (after Kumagai and Oba) uses a static permittivity of 2.7 to 6.2 by axis. Of the two sites on which it settled, it is on the one that is lowest at a charge of +1, by 0.35 eV in PBEsol. Its other charges were started only there, and on another site its levels may differ. Of the five sites that O has, only three were calculated.", "Aligned by the mean electrostatic potential, HSE06's valence-band top lies 0.33 eV below r²SCAN+rVV10's, and its conduction-band bottom 0.33 eV above r²SCAN+rVV10's, whose gap is 1.91 eV with the supercell's settings. Unless it is said below, a deep level stays put while those edges move, so its depth changes by that edge's shift.", "The formation energies and levels are from single points in our DFT code with r²SCAN+rVV10, at the same k-point, on the structures that VASP relaxed: the perfect cell's and the defect's at a charge of +1. The elements' energies are our DFT code's too, as the chemical potentials are. The structures, the spins, the orbitals that decide which states count and the band masses are VASP's. So are r²SCAN's own gap and band edges above.", "The level (+1/0) isn't settled: at a charge of 0, no state was found that holds its electron, but with a calculated band mass of 7.3 free-electron masses that would be bound too tightly for a hydrogen-like model. It isn't known whether the defect can turn negative.", "At a charge of +1, it has 1 C at 1.32 Å, where O had 1 C at 1.21 Å.", "By these energies the crystal can't form from H₂, N₂ and O₂ at 1000 K and 1 bar (−0.71 eV for H, −1.03 eV for N and −1.10 eV for O), so, of the growths that its competing phases allow, the one that needs the least of those gases is taken, whether or not it is the best. These energies put the crystal 345 meV per atom above its competing phases of other formulas, so it is taken as level with them, which narrows the chemical potentials' range or fixes them.", "It didn't settle on every site, so a lower one may have been missed. At a charge of −1 the extra electrons spread widely from each of the search's usual starting structures that settled in PBEsol, whose conduction band lies too low. So three distorted starting structures were relaxed again at a k-point where that band lies 0.06 eV higher. None gave a settled structure with those electrons localised in the gap. A DX centre isn't ruled out.", "These further numbers aren't settled. With a calculated band mass of 7.3 free-electron masses, a hydrogen-like model would bind the electron at a charge of 0 by roughly 6 eV, though it doesn't hold for so tight an orbit.", "These numbers aren't settled, and are only for information. With the Fermi level at the valence-band top, the formation energy came out at 2.38 eV or less at a charge of 0. A bound isn't a run's energy, but that of the next charge with a weakly bound carrier added.", "No growth is in equilibrium with so unstable a crystal. Its own atoms' chemical potentials are on average 0.35 eV higher than those that are used, and one element's may be many times that, which would shift the formation energies, but not the levels.", "Only the nearest neighbours are listed, so longer bonds may be left out. HSE06 often makes so wide a gap too narrow, by a few tenths of an eV or, in the widest, by over 2 eV, so levels may lie further from one edge or both than is given, and one just inside the true gap may be missed. The edges' error also passes into the formation energies of charged states, and of those with a shallow or localised carrier.", "The remaining notes are on the crystal's structure and ground state.", "Its volume ends 5% smaller than in the measured structure from which it began. The calculation leaves out thermal and zero-point expansion.", "In our tests on crystals of molecules, so narrow a gap in r²SCAN+rVV10 was typically 25 to 40% narrower than HSE06's, which may itself be too narrow."]}, "run_times": {"this_property": ["Our DFT code, r²SCAN single point, 2 runs (74 atoms): 9 s (18 k-points) and 33 s (60 k-points) on 16 vCPUs (AMD EPYC).", "Our DFT code, r²SCAN single point with band energies, 3 runs (74 atoms): from 17 s (32 k-points, bands at 4 k-points) to 26 s (18 k-points, bands at 72 k-points) on 16 vCPUs (AMD EPYC), summing to 65 s.", "Our DFT code, HSE06 single point with band energies (74 atoms, 18 k-points, bands at 3 k-points): 6.3 min on 32 vCPUs (AMD EPYC).", "Our DFT code, r²SCAN DFPT Γ-point phonons, permittivity and Born charges with their ground state (74 atoms, 24 k-points, further k-points of its own for the field's response): 3.7 min on 16 vCPUs (AMD EPYC).", "pydefect, finite-size charge corrections, 10 runs: 2 to 4 s each on 4 vCPUs, summing to 29 s.", "Our DFT code, r²SCAN+rVV10 single point, 2 runs (148 atoms, 1 k-point): 74 s and 89 s (charged cell) on 4 vCPUs (Intel Xeon).", "Our DFT code, r²SCAN+rVV10 single point with band energies (74 atoms, 32 k-points, bands at 4 k-points): 4.5 min on 4 vCPUs (Intel Xeon).", "Its runs, timed or not, include those on the perfect crystal, and any on an element, but not those behind its hull of competing phases."]}}